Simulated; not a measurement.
{"formula": "ScTiRhPt", "space_group": "F-43m", "property": "plasma frequency and Fermi velocity", "method": {"name": "r²SCAN", "program": "The DFT code and BoltzTraP2 26.3.1", "known_error": "In our tests on 28 metals, its plasma frequencies missed the measured ones by 13% in the median and were mostly too high, most of all in the magnets Fe and FeSn, at 1.7 and 2.6 times the measured."}, "notes": ["BoltzTraP2 interpolated the bands from 256 irreducible k-points. The sums over the Fermi surface are at 300 K, without spin–orbit coupling. The plasma frequency is Drude's, unscreened. All electrons are taken to have one mean free path λ, which isn't calculated. Correlations that make electrons heavier are left out."], "structure": {"cell": {"a": 6.374}, "sites": [["Sc", "4a", 0, 0, 0], ["Ti", "4b", 0.5, 0.5, 0.5], ["Rh", "4c", 0.25, 0.25, 0.25], ["Pt", "4d", 0.75, 0.75, 0.75]], "relaxed_in": "r²SCAN", "starting_structure": "a calculated one from the Alexandria database"}, "values": {"plasma_frequency_eV": 5.67, "rms_fermi_velocity_1e5_m_per_s": 4.58, "resistivity_times_mean_free_path_1e-16_ohm_m2": 7.15}, "ground_state": {"method": "r²SCAN", "program": "dft", "energy_above_hull_meV_per_atom": 117, "magnetic_order": "none"}, "notes_on_the_results": {"notes": ["On their own k-mesh, these sums have 0.95 states per eV and atom at the Fermi level."]}, "run_times": {"this_property": ["r²SCAN single point with band energies, 5 runs (4 atoms, 9×9×9 k-mesh): from 11 s (bands at 47 k-points) to 18 s (bands at 256 k-points) on 4 vCPUs, summing to 76 s.", "BoltzTraP2, band interpolation and Boltzmann transport, 3 runs (4 atoms, 5 bands): from 6 s (47 irreducible k-points) to 7 s (256 irreducible k-points) on 4 vCPUs (AMD EPYC), summing to 19 s.", "Together these used 6.3 vCPU-minutes."]}}